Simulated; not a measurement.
{"formula": "YWN3", "space_group": "P2_1/m", "property": "quasiparticle band gap", "method": {"name": "G₀W₀ from r²SCAN, without phonons or spin–orbit coupling, but for the values that name the coupling", "program": "dft", "known_error": "In our tests on nine chalcogenides, nitrides and silicides of early transition metals, G₀W₀ from r²SCAN missed the measured gap by 0.15 eV on average, and was usually too wide."}, "notes": ["For the gap with spin–orbit coupling, each band edge is moved as the coupling moves it in r²SCAN.", "The DFT code gives the quasiparticle levels, and our own scripts extrapolate them in plane waves and k-points and interpolate them onto a denser mesh of k-points.", "Coordinates of k are in the reciprocal axes of the conventional cell."], "caution": "Some of these results are doubtful; see the notes after them.", "structure": {"cell": {"a": 5.714, "b": 3.633, "c": 7.924, "beta": 108.28}, "sites": [["Y", "2e", 0.2015, 0.25, 0.3998], ["W", "2e", 0.3847, 0.25, 0.8197], ["N", "2e", 0.0728, 0.25, 0.6539], ["N", "2e", 0.5612, 0.25, 0.6637], ["N", "2e", 0.6324, 0.25, 0.0904]], "relaxed_in": "r²SCAN", "starting_structure": "a calculated one from the Materials Project"}, "values": {"band_gap_eV": 2.51, "gap_type": "direct, or nearly so", "valence_top_at": "Γ", "conduction_bottom_at": "Γ", "least_direct_gap_eV": 2.51, "numerical_error_eV": 0.06, "quasiparticle_weight_at_valence_top": 0.75, "quasiparticle_weight_at_conduction_bottom": 0.78, "gap_between_the_same_states_in_r²SCAN_eV": 1.75, "gap_between_the_same_states_with_bare_exchange_eV": 9.2, "band_gap_with_spin_orbit_eV": 2.51, "least_direct_gap_with_spin_orbit_eV": 2.51}, "ground_state": {"method": "r²SCAN", "program": "dft", "energy_above_hull_meV_per_atom": 36, "band_gap_eV": 1.75, "band_gap_with_spin_orbit_eV": 1.75, "magnetic_order": "none"}, "notes_on_the_results": {"notes": ["Those differ slightly, which adds to the error of any difference between the runs, and can by itself fail a check.", "Other k-points, in another valley or along a flat band, lie so near an edge in energy that whether the gap is direct is too close to tell. Taken at face value, the valence band is about as high at a point near k = (0.5, 0.25, 0) as at Γ.", "On 45 k-points, with the screening and the empty bands cut off at 100 eV, G₀W₀'s gap is an unconverged 2.39 eV. Extrapolating the mesh, from 16 and 45 points, changes that by −0.01 eV. Extrapolating the basis, by runs with harder PAW files and cutoffs of up to 260 eV on a coarser mesh, and by a remainder that is fitted to higher cutoffs in small cells, changes it by +0.13 eV. The numerical error is about ±0.06 eV, mostly from the basis.", "Spin–orbit coupling changes r²SCAN's gap by under 0.02 eV.", "The remaining notes are on the crystal's structure and ground state.", "The crystal lies 36 meV per atom above another structure of this formula, one from our own calculations in space group Pnma."]}, "run_times": {"this_property": ["G₀W₀@r²SCAN quasiparticle energies with their ground state, 3 runs (10 atoms, 395 bands, 100 eV screening cutoff): from 8 s (4 k-points) to 30 s (45 k-points) on 4 vCPUs (AMD EPYC), summing to 55 s.", "G₀W₀@r²SCAN quasiparticle energies with their ground state, 3 runs (10 atoms, 4 k-points): from 59 s (436 bands, 105 eV screening cutoff) to 12 min (1,541 bands, 260 eV screening cutoff) on 4 vCPUs (AMD EPYC), summing to 15 min.", "r²SCAN single point with band energies (10 atoms, 60 k-points, bands at 17 k-points): 9 s on 4 vCPUs (AMD EPYC).", "r²SCAN+SOC single point with band energies (10 atoms, 60 k-points, with a search for the band edges over many further k-points): 7 s on 16 vCPUs (AMD EPYC).", "Together these used 67 vCPU-minutes."]}}